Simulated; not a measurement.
{"formula": "Cu3VTeS3", "space_group": "R3m", "property": "band gap under pressure", "method": {"name": "r²SCAN, from cells of slightly less and more volume with the shape and atoms relaxed, at 0 K", "program": "dft", "known_error": "In our tests of r²SCAN on nine mostly stiff crystals without moments, the gap's dE/d ln V was on average 1.0 eV from the measured one and its dE/dP 7 meV per GPa, though a soft crystal's error per GPa can be many times that."}, "notes": ["The slopes leave out spin–orbit coupling, which can change them.", "The remaining notes are on the crystal's structure and ground state.", "r²SCAN puts Cu's and Ag's filled d levels too high, so such a compound's gap is typically 0.6 to 1.1 eV too narrow, and can close."], "caution": "Some of these results are doubtful; see the notes after them.", "structure": {"cell": {"a": 7.944, "c": 9.149}, "sites": [["Cu", "9b", 0.1622, 0.8378, 0], ["V", "3a", 0, 0, 0.1691], ["Te", "3a", 0, 0, 0.448], ["S", "9b", 0.1829, 0.8171, 0.7537]], "relaxed_in": "r²SCAN", "starting_structure": "a calculated one, made by putting other elements into a structure from the Materials Project or the Crystallography Open Database and relaxing it with the learned potential PET-OMat"}, "values": {"gap_slope_with_pressure_meV_per_GPa": 1.9, "gap_slope_with_log_volume_eV": -0.08, "least_direct_gap_slope_with_log_volume_eV": -0.66, "hydrostatic_bulk_modulus_GPa": 44.9}, "ground_state": {"method": "r²SCAN", "program": "dft", "energy_above_hull_meV_per_atom": 0, "band_gap_eV": 0.94, "band_gap_with_spin_orbit_eV": 0.88, "magnetic_order": "none"}, "notes_on_the_results": {"notes": ["With 2% less and more volume (steps of 0.02 in ln V), and the shape and atoms relaxed, the pressure changes by +0.94 and −0.86 GPa, which is a bulk modulus of 44.9 GPa. Each 1% of volume changes a by 0.35% and c by 0.30%.", "The r²SCAN gap changes by +1 meV when squeezed and by −2 meV when stretched, so dE/d ln V is −0.08 eV and dE/dP is 1.9 meV per GPa.", "The least direct gap changes by +12 meV when squeezed and by −14 meV when stretched, so its dE/d ln V is −0.66 eV and its dE/dP is 14.7 meV per GPa.", "A slope of under 1 eV in the volume is within the method's error, so even its sign is unsure."]}, "run_times": {"this_property": ["r²SCAN relaxation in a fixed cell, 4 runs (8 atoms, 256 k-points): from 7 s (2 steps) to 13 s (5 steps) on 16 vCPUs (AMD EPYC), summing to 41 s.", "r²SCAN relaxation in a fixed cell (8 atoms, 256 k-points, 4 steps): 30 s on 4 vCPUs (AMD EPYC).", "r²SCAN single point with band energies, 3 runs (8 atoms, 128 k-points): from 11 s (bands at 24 k-points) to 16 s (bands at 30 k-points) on 4 vCPUs (AMD EPYC), summing to 42 s.", "Together these used 16 vCPU-minutes."]}}